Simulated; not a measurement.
{"formula": "Fe4AlSi3", "space_group": "P4/mmm", "property": "surface energy and work function", "of": {"face": "(0 0 1)", "terminations": ["2 Fe, with 2 Si at 1.33 Å beneath it as cut", "AlSi, with 2 Fe at 1.42 Å beneath it as cut"]}, "method": {"name": "r²SCAN on a slab", "program": "dft", "known_error": "In our r²SCAN tests, work functions were 0.2 eV too low on average and up to 0.7 (37 faces of 16 crystals), and five elements' mean surface energies within 21% of measurement; compounds' are untested."}, "notes": ["The slab has no spin, so any moment that Fe would take up at the face is left out.", "The surface stress is rough: in our test on one face of a metal, it went from 0.8 to 1.9 N/m with the mesh and the thickness.", "The cut breaks 26.5 Fe–Al (2.40 Å), 26.5 Fe–Si (2.40 Å), 13.3 Fe–Fe (2.84 Å) and 6.6 Al–Si (2.75 Å) bonds per nm², for the two new faces together.", "The slab's two sides differ, so its energy and stress are their means, and any pair of numbers is in the order of the terminations.", "The slab is bare and stoichiometric. A learned potential (PET-OMat) chose its cut and starting positions, from which r²SCAN relaxed it, with its middle held. A reconstruction may have been missed, and no other thickness was tried.", "The remaining notes are on the crystal's structure and ground state.", "r²SCAN puts the magnetic metals Cr, Fe and Co too low in energy beside many of their compounds, so one that has been made can seem unstable, most of all where that element is among its competing phases."], "structure": {"cell": {"a": 3.883, "c": 5.505}, "sites": [["Fe", "4i", 0, 0.5, 0.2576], ["Al", "1a", 0, 0, 0], ["Si", "1b", 0, 0, 0.5], ["Si", "1c", 0.5, 0.5, 0], ["Si", "1d", 0.5, 0.5, 0.5]], "relaxed_in": "r²SCAN", "starting_structure": "a calculated one from the Alexandria database", "slab": {"atoms": 24, "thickness_A": 16.5, "surface_cell": {"a": 3.88, "b": 3.88, "gamma": 90.0}}}, "values": {"mean_surface_energy_J_per_m2": 3.46, "work_function_eV": [4.21, 4.2], "mean_tensile_surface_stress_averaged_over_directions_N_per_m": 3.3, "outer_atoms_move_out_from_slab_middle_A": [{"Fe": -0.06}, {"Al": 0.02, "Si": -0.02}]}, "ground_state": {"method": "r²SCAN", "program": "dft", "energy_above_hull_meV_per_atom": 1, "magnetic_order": "none"}, "notes_on_the_results": {"notes": ["Another cut of this face gives 3.13 J/m²."]}, "run_times": {"this_property": ["The learned potential PET-OMat, first guess at the structure, which DFT may not use (8 atoms): 10 s on 4 vCPUs (AMD EPYC).", "The learned potential PET-OMat, screening and relaxations of candidate slabs, 4 runs (at most 112 atoms): from 25 s (1 face) to 3.0 min (13 faces) on 16 vCPUs (AMD EPYC), summing to 5.4 min.", "r²SCAN relaxation in a fixed cell, 5 runs (cell with vacuum): from 29 s (24 atoms, 70 k-points, 5 steps) to 76 s (32 atoms, 60 k-points, 7 steps) on 16 vCPUs, summing to 4.1 min.", "r²SCAN single point, 6 runs: from 11 s (16 atoms, 1,200 k-points) to 65 s (32 atoms, 126 k-points, cell with vacuum) on 16 vCPUs (AMD EPYC), summing to 4.1 min.", "r²SCAN single point, 3 runs (8 atoms): from 18 s (2,352 k-points) to 53 s (2,646 k-points) on 4 vCPUs (AMD EPYC), summing to 1.7 min.", "Together these used 3.7 vCPU-hours.", "These runs were for 5 cuts of its faces together."]}}